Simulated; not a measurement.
{"formula": "Mg2C", "space_group": "Fm-3m", "property": "surface energy and band edges", "of": {"face": "(1 1 0)", "termination": "Mg2C, with Mg2C at 1.92 Å beneath it as cut"}, "method": {"name": "r²SCAN on a slab, with HSE06 for the band edges that are marked so", "program": "dft", "known_error": "In our tests on ten faces, ionisation energies were on average 0.4 eV off in HSE06 and 0.8 in r²SCAN, and up to 1.1 and 1.7 too low (MgO), and seven faces' affinities 0.3 and 0.4 eV off on average, and up to 0.9 and 1.2; the surface energy is untested."}, "notes": ["The cut breaks 19.2 Mg–C (2.35 Å) bonds per nm², for the two new faces together.", "The slab is bare and stoichiometric. A learned potential (PET-OMat) chose its cut and starting positions, from which r²SCAN relaxed it, with its middle held. A reconstruction may have been missed.", "The remaining notes are on the crystal's structure and ground state.", "The gap in r²SCAN is typically 20 to 30% too narrow, by our tests."], "values": {"surface_energy_J_per_m2": 1.5, "ionisation_energy_eV": 4.16, "electron_affinity_eV": 3.05, "ionisation_energy_hse06_eV": 4.33, "electron_affinity_hse06_eV": 2.93, "gap_at_face_eV": 1.11, "tensile_surface_stress_averaged_over_directions_N_per_m": 1.1, "outer_atoms_move_out_from_slab_middle_A": {"Mg": 0.02, "C": -0.14}}, "structure": {"cell": {"a": 5.422}, "sites": [["Mg", "8c", 0.25, 0.25, 0.25], ["C", "4a", 0, 0, 0]], "relaxed_in": "r²SCAN", "starting_structure": "a calculated one from the Materials Cloud three-dimensional crystals database, as copied in the data set Massive Atomic Diversity", "slab": {"atoms": 33, "thickness_A": 21.1, "surface_cell": {"a": 3.83, "b": 5.42, "gamma": 90.0}}}, "ground_state": {"method": "r²SCAN", "program": "dft", "energy_above_hull_meV_per_atom": 161, "magnetic_order": "none"}, "notes_on_the_results": {"notes": ["Another cut of this face gives 1.32 J/m²."]}, "run_times": {"this_property": ["The learned potential PET-OMat, first guess at the structure, which DFT may not use (3 atoms): 8 s on 4 vCPUs (AMD EPYC).", "The learned potential PET-OMat, screening and relaxations of candidate slabs, 3 runs (at most 128 atoms): from 27 s (1 face) to 61 s (7 faces) on 16 vCPUs, summing to 2.2 min.", "r²SCAN relaxation in a fixed cell, 2 runs (25 k-points, cell with vacuum): 13 s (21 atoms, 2 steps) and 15 s (15 atoms, 4 steps) on 4 vCPUs (AMD EPYC).", "r²SCAN relaxation in a fixed cell, 6 runs (cell with vacuum): from 13 s (24 atoms, 15 k-points, 3 steps) to 2.4 min (66 atoms, 18 k-points, 5 steps) on 16 vCPUs (AMD EPYC), summing to 6.7 min.", "r²SCAN single point, 11 runs: from 2 s (3 atoms, 288 k-points) to 44 s (48 atoms, 10 k-points, cell with vacuum) on 4 vCPUs (AMD EPYC), summing to 2.6 min.", "r²SCAN single point, 5 runs (cell with vacuum): from 19 s (33 atoms, 48 k-points) to 51 s (66 atoms, 24 k-points) on 16 vCPUs (AMD EPYC), summing to 2.6 min.", "r²SCAN single point with band energies, 3 runs: from 1 s (3 atoms, 7×7×7 k-mesh, bands at 1 k-point) to 16 s (21 atoms, 36 k-points, bands at 16 k-points, cell with vacuum) on 4 vCPUs (AMD EPYC), summing to 19 s.", "r²SCAN single point with band energies, 3 runs (cell with vacuum): from 28 s (33 atoms, 48 k-points, bands at 33 k-points) to 1.7 min (66 atoms, 24 k-points, bands at 21 k-points) on 16 vCPUs (AMD EPYC), summing to 3.1 min.", "HSE06 single point with band energies, 2 runs (3 atoms, 7×7×7 k-mesh): 5 s (bands at 1 k-point) and 12 s (bands at 3 k-points) on 16 vCPUs.", "HSE06 single point, 4 runs (cell with vacuum): from 17 s (15 atoms, 16 k-points) to 9.9 min (48 atoms, 10 k-points) on 16 vCPUs (AMD EPYC), summing to 16 min.", "Together these used 8.4 vCPU-hours.", "These runs were for 4 cuts of its faces together."]}}